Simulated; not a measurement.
{"formula": "Ca3Pd2Ga9", "space_group": "Immm", "property": "orbital make-up of the electronic states", "method": {"name": "r²SCAN, with Löwdin's projections of the states", "program": "our DFT code", "known_error": "In our tests on 61 crystals, our DFT code and VASP agreed within 0.05 eV on a centre and 1 point on a share nine times in ten, but another choice of orbitals often changes a share by 10 to 60% of itself, and typically moves a centre by 0.1 eV, or by 0.3 for an early metal's d and 0.7 for a metal's p."}, "notes": ["Our DFT code projects the states on free atoms' orbitals, made orthogonal by Löwdin's method, and our own script averages over energy, so counts and shares are approximate.", "A shell's centre is the mean energy of the middle 80% of its filled states, over all its element's atoms, and its marks are the means around their 10% and 90% points. Its count includes its share of the bonds, so a formally empty shell has one too.", "Energies are from the Fermi level, and states are counted down to −12 eV, or −17 for Ga 4s and Ga 4p. A shell may have gaps between its marks, so its centre is a mean and needn't be a level. Weight in a distant band can pull a mark far out, and the centre too.", "Densities of states are of both spins, and are converged to about 5%, except beside narrow peaks and in dips. Those at the Fermi level are averaged over about 0.1 eV, so beside a steep edge they take in its tail.", "The rest of the states lies in shells that aren't named, such as most elements' outer s, or in no orbital, as between the atoms. Most metals' empty p shells aren't projected on, so their neighbours' counts and shares take in part of that weight.", "The empty d shell of Ca is projected on for the shares, and not for the counts.", "The d shell of Ca is wide enough to take in part of the neighbours' states, so its weight at the Fermi level can be too high."], "structure": {"cell": {"a": 4.255, "b": 9.679, "c": 12.514}, "sites": [["Ca", "2a", 0, 0, 0], ["Ca", "4i", 0, 0, 0.301], ["Pd", "4h", 0, 0.1866, 0.5], ["Ga", "2d", 0.5, 0, 0.5], ["Ga", "8l", 0, 0.2807, 0.1354], ["Ga", "8l", 0, 0.3654, 0.3419]], "relaxed_in": "r²SCAN", "starting_structure": "a calculated one from the Open Quantum Materials Database"}, "values": {"filled_shells": {"Pd 4d": {"electrons_per_atom": 9.3, "centre_eV": -3.37, "lower_mark_eV": -4.9, "upper_mark_eV": -1.8}, "Ga 4s": {"electrons_per_atom": 1.1, "centre_eV": -6.68, "lower_mark_eV": -9.6, "upper_mark_eV": -2.1}, "Ga 4p": {"electrons_per_atom": 2.4, "centre_eV": -3.15, "lower_mark_eV": -7.7, "upper_mark_eV": -0.6}}, "states_at_the_fermi_level_per_eV_per_atom": 0.27, "mean_states_per_eV_per_atom_in_ranges_from_the_fermi_level": {"−1.5 to 0 eV": 0.42, "−0.3 to 0 eV": 0.3, "0 to 0.3 eV": 0.24, "0 to 1.5 eV": 0.25}, "shares_at_the_fermi_level_percent": {"Ga 4p": 58, "Ca 3d": 20, "Pd 4d": 12, "Ga 4s": 7, "the rest": 4}, "states_at_the_fermi_level_per_eV_per_atom_of_its_element": {"Ca 3d": 0.25, "Pd 4d": 0.22, "Ga 4s": 0.028, "Ga 4p": 0.24}}, "ground_state": {"method": "r²SCAN", "program": "our DFT code", "energy_above_hull_meV_per_atom": 2, "magnetic_order": "none"}, "notes_on_the_results": {"notes": ["Within 1.5 eV of the Fermi level the density of states, per eV and atom and averaged over about 0.1 eV, is highest (0.51) at the lower end of that range. Within 1.5 eV of the Fermi level it is lowest (0.17) at +0.70 eV."]}, "run_times": {"this_property": ["Our DFT code, r²SCAN single point with density of states, 2 runs (14 atoms, 9×9×9 k-mesh, 17×17×17 k-mesh for the density of states): 96 s to 2.0 min each on 16 vCPUs (AMD EPYC).", "Of these, the runs added for the analysis of the shells (methods run: r²SCAN) used 32 vCPU-minutes.", "Of these, the runs added for the analysis of the Fermi level (methods run: r²SCAN) used 26 vCPU-minutes.", "A calculation may also rest on runs that weren't added for it."]}}